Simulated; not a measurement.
{"formula": "LaCuAuIn", "space_group": "F-43m", "property": "Mössbauer parameters", "of": {"nucleus": "197Au"}, "method": {"name": "r²SCAN", "program": "dft", "known_error": "In our tests on ten salts, and no alloy, its splittings missed the measured ones by 0.4 mm/s on average, and by as much where they were small."}, "notes": ["The parameters are for atoms at rest. They are calculated with harder PAW data than usual. Velocities are for the γ ray of 77.3 keV.", "The line was fitted to shifts from −1.47 to +2.45 mm/s, so one outside that range may be further off.", "The values leave out spin–orbit coupling."], "values": {"sites": {"Au": {"isomer_shift_mm_per_s": null, "quadrupole_splitting_mm_per_s": 0}}}, "structure": {"cell": {"a": 7.044}, "sites": [["La", "4a", 0, 0, 0], ["Cu", "4c", 0.25, 0.25, 0.25], ["Au", "4d", 0.75, 0.75, 0.75], ["In", "4b", 0.5, 0.5, 0.5]], "relaxed_in": "r²SCAN", "starting_structure": "a calculated one from the Open Quantum Materials Database"}, "ground_state": {"method": "r²SCAN", "program": "dft", "energy_above_hull_meV_per_atom": 140, "magnetic_order": "none"}, "notes_on_the_results": {"notes": ["At Au the isomer shift comes out as +5.21 mm/s.", "By Löwdin's projections, Au's d orbitals hold 9.59 electrons. These counts move charge from anions to cations, so they compare only between sites with like neighbours, and to about 0.03 electron.", "The isomer shift is against a source in Pt, from the density at the nucleus by a straight line that is fitted to the measured shifts of 12 sites. It misses those by nearly a fifth of their range, so the shift isn't given as a value."]}, "run_times": {"this_property": ["r²SCAN single point with electric field gradients, 2 runs (4 atoms, 800 eV cutoff): 58 s (17×17×17 k-mesh) and 85 s (23×23×23 k-mesh) on 4 vCPUs (AMD EPYC).", "r²SCAN single point (4 atoms, 14×14×14 k-mesh): 22 s on 4 vCPUs (AMD EPYC).", "Together these used 11 vCPU-minutes."]}}